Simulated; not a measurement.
{"formula": "MgCdZn2Te4", "space_group": "I-42m", "property": "point defect", "of": {"defect": "In on Cd's site"}, "method": {"name": "r²SCAN+rVV10 supercell at one k-point, searched from several starting structures in PBEsol, corrected for its size, and set against HSE06's band edges", "program": "VASP 6.6.1, with our DFT code for the band edges and the permittivity, and pydefect 0.10.1 for the correction"}, "notes": ["Charges from +1 to −1 were calculated, in a supercell of 48 atoms whose images lie 11.7 Å apart. There, at one mean-value k-point, away from Γ, VASP relaxed eleven defect structures with PBEsol, and then, with r²SCAN+rVV10, the best at each charge that the defect held. A relaxation stops, often at its first step in the second functional, once it is predicted to gain under 4 meV more in the first or 8 meV in the second, and that gain is counted. One that runs out of steps may have up to 50 meV left. The size correction (after Kumagai and Oba) uses a static permittivity of 9.5 to 9.6 by axis.", "Only the nearest neighbours are listed, so longer bonds may be left out.", "The remaining notes are on the crystal's structure and ground state.", "The gap in r²SCAN+rVV10 is typically 20 to 30% too narrow, by our tests.", "With spin–orbit coupling a gap in r²SCAN+rVV10 is usually too narrow, so it needn't be nearer the real one than the gap without."], "caution": "Some of these results are doubtful; see the notes after them.", "values": {"host_band_gap_eV": 2.24, "stable_charges": null, "transition_levels": [{"charges": "+1/0", "above_valence_band_eV": null, "below_conduction_band_eV": null}, {"charges": "0/-1", "above_valence_band_eV": null, "below_conduction_band_eV": null}], "formation_energy_with_fermi_level_at_valence_band_top_eV": {"+1": -0.87, "0": null, "-1": 2.94}, "formation_energy_with_fermi_level_in_mid_gap_eV": null, "growth_for_these_energies": {"favours_the_defect": "most", "chemical_potentials_from_elements_at_0_K_eV": {"In": -0.35, "Cd": -0.51}, "in_equilibrium_with": ["the phases into which the crystal would decompose, in its place", "solid CdTe from the Materials Project", "solid InTe (structure by analogy)"]}, "unpaired_electrons": {"+1": 0, "0": 1, "-1": 0}}, "structure": {"cell": {"a": 6.249, "c": 12.684}, "sites": [["Mg", "2a", 0, 0, 0], ["Cd", "2b", 0, 0, 0.5], ["Zn", "4d", 0, 0.5, 0.25], ["Te", "8i", 0.2469, 0.2469, 0.134]], "relaxed_in": "r²SCAN+rVV10", "starting_structure": "a calculated one from the Alexandria database"}, "ground_state": {"method": "r²SCAN+rVV10", "program": "our DFT code", "energy_above_hull_meV_per_atom": 17, "magnetic_order": "none"}, "notes_on_the_results": {"notes": ["Aligned by the mean electrostatic potential, HSE06's valence-band top lies 0.25 eV below r²SCAN+rVV10's, and its conduction-band bottom 0.18 eV above r²SCAN+rVV10's, whose gap is 1.81 eV with the supercell's settings. These values leave out spin–orbit coupling, which narrows the ground state's gap by 0.27 eV. Unless it is said below, a deep level stays put while those edges move, so its depth changes by that edge's shift.", "At a charge of +1, it has 4 Te at 2.78 Å, where Cd had 4 Te at 2.81 Å. At a charge of −1, it has 3 Te at 2.92 to 3.05 Å, 1 Mg at 2.99 Å and 2 Zn at 3.27 Å, where Cd had 4 Te at 2.81 Å (of which 1 Te is now 4.22 Å away), and lies 1.8 Å off the site. At a charge of 0 the defect has the localised electron. 36% of its orbital is on one In, with 50% in all on four Te nearby. The In's 4 bonds to Te, of 2.78 Å, lengthen by between 0.15 and 0.19 Å.", "These energies put the crystal 17 meV per atom above its competing phases of other formulas, which is within the functional's error, so it is taken as level with them, which narrows the chemical potentials' range or fixes them.", "The following capture's numbers are only for information, and aren't settled, since the energy of one of its two charges isn't. At a charge of 0 the defect can capture a hole from the valence-band top, which frees 1.81 eV. The atoms then move, by 4.6 amu^½ Å in mass-weighted distance, and give 0.43 eV to phonons, so the emission peaks at 1.37 eV. Of that relaxation, 0.07 eV is the correction for the cell's size, mostly for the ions' polarisation beyond it. The motion and its forces are only those within the cell. By the forces that set off that motion, the phonons' mean energy is 17 meV, and so the Huang–Rhys factor is 26. That makes the band 0.20 eV wide at half its height in the cold, and 0.36 eV at 300 K. The two states' parabolas cross 1.1 eV up, which is the classical barrier to capture without light. Any error in HSE06's gap passes into these energies.", "At a charge of 0 the electron is loosely trapped. In our tests such ones came out up to 1.1 eV deeper than in HSE06, so that charge's energy and levels aren't settled. That charge may be the lowest in mid-gap, so the energy there isn't settled.", "These numbers aren't settled, and are only for information. The charges that came out stable are +1, 0 and −1. With the Fermi level at the valence-band top, the formation energy came out at 0.94 eV at a charge of 0. A localised carrier's energy is from an orbital of the distorted cell without it, and moves with its band edge from r²SCAN to HSE06. Counted from the valence-band top, the runs put the level (+1/0) at 1.81 eV and the level (0/−1) at 2.00 eV. In mid-gap the formation energy came out at 0.25 eV.", "With the Fermi level less than 0.87 eV above the valence-band top its energy is below zero, so it would form until it had pushed the Fermi level back."], "on_the_method": {"known_error": "Twenty donors' levels were 0.15 eV from measured ones on average, but the seven deeper than 0.1 eV were 0.4 off and the worst 1.4; formation energies were 0.5 eV off for Schottky and Frenkel pairs, nearly all in halides, and a like calculation of neutral oxygen vacancies was 0.8 eV off."}}, "run_times": {"this_property": ["Our DFT code, r²SCAN single point, 2 runs (8 atoms): 4 s (36 k-points) and 11 s (147 k-points) on 4 vCPUs.", "Our DFT code, r²SCAN single point with band energies, 2 runs (8 atoms, 36 k-points): 6 s (bands at 17 k-points) and 15 s (bands at 39 k-points) on 4 vCPUs (AMD EPYC).", "Our DFT code, HSE06 single point with band energies (8 atoms, 75 k-points, bands at 3 k-points): 95 s on 16 vCPUs (AMD EPYC).", "Our DFT code, r²SCAN single point with band energies (8 atoms, 75 k-points, bands at 4 k-points): 10 s on 4 vCPUs (AMD EPYC).", "Our DFT code, r²SCAN DFPT Γ-point phonons, permittivity and Born charges with their ground state (8 atoms, 75 k-points, 6×6×6 k-mesh for the density and further k-points of its own for the field's response): 44 s on 16 vCPUs (AMD EPYC).", "pydefect, finite-size charge corrections, 15 runs: 2 to 4 s each on 4 vCPUs (AMD EPYC), summing to 36 s.", "Its runs, timed or not, include those on the perfect crystal, and any on an element, but not those behind its hull of competing phases."]}}